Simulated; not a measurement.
{"formula": "Sr2GeO4", "space_group": "Fddd", "property": "shifts of the vibrations at Γ with pressure", "method": {"name": "harmonic modes at Γ, from force constants by perturbation theory in r²SCAN, in cells with 2% less and more volume, with the shape and atoms relaxed", "program": "The DFT code, with our own scripts for the modes and their slopes", "known_error": "In our tests on 14 insulators without moments, half of 62 measured slopes, all under 10 cm⁻¹ per GPa, were met within 0.4, and nine in ten within 1.1."}, "notes": ["A Grüneisen parameter is −d ln ν/d ln V, and a slope is that times the frequency over the bulk modulus, both at zero pressure and 0 K.", "In our tests, two codes' Grüneisen parameters differed by up to 0.15 for lines above 170 cm⁻¹, and mostly by up to 0.4 for those from 90 to 150, and none under 90 was compared. For a line near 90 cm⁻¹ that pressure softens fast, they were −5.9 and −4.4.", "Polar modes are taken at their transverse frequencies.", "The remaining notes are on the crystal's structure and ground state.", "The gap in r²SCAN is typically 20 to 30% too narrow, by our tests."], "values": {"highest_mode_slope_cm-1_per_GPa": 6.0, "highest_mode_gruneisen_parameter": 0.69, "least_gruneisen_parameter_of_modes_from_50_cm-1": -1.8, "modes": [{"frequency_cm-1": 68, "symmetry": "B2g", "allowed_in": "Raman", "gruneisen_parameter": -1.8, "slope_cm-1_per_GPa": -1.4, "kinetic_energy_and_motion": "Sr 62%, Ge 24%"}, {"frequency_cm-1": 73, "symmetry": "B3g", "allowed_in": "Raman", "gruneisen_parameter": -1.2, "slope_cm-1_per_GPa": -1.0, "kinetic_energy_and_motion": "Sr 74%, O 15%"}, {"frequency_cm-1": 105, "symmetry": "B3u", "allowed_in": "infrared", "gruneisen_parameter": 1.5, "slope_cm-1_per_GPa": 1.8, "kinetic_energy_and_motion": "Sr 87%"}, {"frequency_cm-1": 106, "symmetry": "B1g", "allowed_in": "Raman", "gruneisen_parameter": -1.6, "slope_cm-1_per_GPa": -2.0, "kinetic_energy_and_motion": "Ge 46%, Sr 29%, O 25%; shifts GeO₄ groups"}, {"frequency_cm-1": 120, "symmetry": "B3g", "allowed_in": "Raman", "gruneisen_parameter": 0.3, "slope_cm-1_per_GPa": 0.5, "kinetic_energy_and_motion": "Sr 66%, Ge 21%"}, {"frequency_cm-1": 140, "symmetry": "Ag", "allowed_in": "Raman", "gruneisen_parameter": 1.4, "slope_cm-1_per_GPa": 2.3, "kinetic_energy_and_motion": "Sr 99%"}, {"frequency_cm-1": 152, "symmetry": "Au", "allowed_in": "neither Raman nor infrared", "gruneisen_parameter": 1.5, "slope_cm-1_per_GPa": 2.6, "kinetic_energy_and_motion": "Sr 100%"}, {"frequency_cm-1": 154, "symmetry": "B1u", "allowed_in": "infrared", "gruneisen_parameter": 1.0, "slope_cm-1_per_GPa": 1.9, "kinetic_energy_and_motion": "Sr 83%"}, {"frequency_cm-1": 169, "symmetry": "B3u", "allowed_in": "infrared", "gruneisen_parameter": 2.8, "slope_cm-1_per_GPa": 5.6, "kinetic_energy_and_motion": "Sr 42%, O 32%, Ge 26%"}, {"frequency_cm-1": 170, "symmetry": "B3g", "allowed_in": "Raman", "gruneisen_parameter": 3.15, "slope_cm-1_per_GPa": 6.3, "kinetic_energy_and_motion": "Sr 46%, Ge 31%, O 22%"}, {"frequency_cm-1": 171, "symmetry": "B1g", "allowed_in": "Raman", "gruneisen_parameter": 1.75, "slope_cm-1_per_GPa": 3.5, "kinetic_energy_and_motion": "Sr 58%, O 39%"}, {"frequency_cm-1": 175, "symmetry": "B2u", "allowed_in": "infrared", "gruneisen_parameter": 0.87, "slope_cm-1_per_GPa": 1.8, "kinetic_energy_and_motion": "Sr 39%, O 35%, Ge 26%"}, {"frequency_cm-1": 181, "symmetry": "B2g", "allowed_in": "Raman", "gruneisen_parameter": 1.78, "slope_cm-1_per_GPa": 3.8, "kinetic_energy_and_motion": "O 87%; turns GeO₄ groups"}, {"frequency_cm-1": 185, "symmetry": "B1g", "allowed_in": "Raman", "gruneisen_parameter": 1.02, "slope_cm-1_per_GPa": 2.2, "kinetic_energy_and_motion": "Sr 76%, O 21%"}, {"frequency_cm-1": 195, "symmetry": "B1u", "allowed_in": "infrared", "gruneisen_parameter": 1.19, "slope_cm-1_per_GPa": 2.7, "kinetic_energy_and_motion": "O 39%, Sr 37%, Ge 24%"}, {"frequency_cm-1": 203, "symmetry": "B2g", "allowed_in": "Raman", "gruneisen_parameter": 2.29, "slope_cm-1_per_GPa": 5.5, "kinetic_energy_and_motion": "O 41%, Sr 32%, Ge 27%"}, {"frequency_cm-1": 232, "symmetry": "B1g", "allowed_in": "Raman", "gruneisen_parameter": 2.14, "slope_cm-1_per_GPa": 5.8, "kinetic_energy_and_motion": "O 45%, Sr 35%, Ge 20%"}, {"frequency_cm-1": 248, "symmetry": "B1u", "allowed_in": "infrared", "gruneisen_parameter": 1.46, "slope_cm-1_per_GPa": 4.2, "kinetic_energy_and_motion": "O 69%, Sr 21%; turns GeO₄ groups"}, {"frequency_cm-1": 250, "symmetry": "B3u", "allowed_in": "infrared", "gruneisen_parameter": 2.15, "slope_cm-1_per_GPa": 6.3, "kinetic_energy_and_motion": "O 89%; turns GeO₄ groups"}, {"frequency_cm-1": 253, "symmetry": "B2u", "allowed_in": "infrared", "gruneisen_parameter": 1.73, "slope_cm-1_per_GPa": 5.1, "kinetic_energy_and_motion": "O 90%; turns GeO₄ groups"}, {"frequency_cm-1": 272, "symmetry": "B3g", "allowed_in": "Raman", "gruneisen_parameter": 2.14, "slope_cm-1_per_GPa": 6.8, "kinetic_energy_and_motion": "O 86%; turns GeO₄ groups"}, {"frequency_cm-1": 293, "symmetry": "Ag", "allowed_in": "Raman", "gruneisen_parameter": 0.79, "slope_cm-1_per_GPa": 2.7, "kinetic_energy_and_motion": "O 100%; bends GeO₄ groups"}, {"frequency_cm-1": 336, "symmetry": "Au", "allowed_in": "neither Raman nor infrared", "gruneisen_parameter": 0.65, "slope_cm-1_per_GPa": 2.6, "kinetic_energy_and_motion": "O 100%; bends GeO₄ groups"}, {"frequency_cm-1": 341, "symmetry": "B3u", "allowed_in": "infrared", "gruneisen_parameter": 0.2, "slope_cm-1_per_GPa": 0.8, "kinetic_energy_and_motion": "O 70%, Ge 26%; bends GeO₄ groups"}, {"frequency_cm-1": 350, "symmetry": "B1u", "allowed_in": "infrared", "gruneisen_parameter": 0.95, "slope_cm-1_per_GPa": 3.9, "kinetic_energy_and_motion": "O 82%; bends GeO₄ groups"}, {"frequency_cm-1": 364, "symmetry": "Ag", "allowed_in": "Raman", "gruneisen_parameter": 1.09, "slope_cm-1_per_GPa": 4.6, "kinetic_energy_and_motion": "O 99%; bends GeO₄ groups"}, {"frequency_cm-1": 378, "symmetry": "B3g", "allowed_in": "Raman", "gruneisen_parameter": 0.28, "slope_cm-1_per_GPa": 1.2, "kinetic_energy_and_motion": "O 81%, Ge 18%; bends GeO₄ groups"}, {"frequency_cm-1": 397, "symmetry": "B2u", "allowed_in": "infrared", "gruneisen_parameter": 0.63, "slope_cm-1_per_GPa": 2.9, "kinetic_energy_and_motion": "O 74%, Ge 26%; bends GeO₄ groups"}, {"frequency_cm-1": 398, "symmetry": "B1g", "allowed_in": "Raman", "gruneisen_parameter": 0.71, "slope_cm-1_per_GPa": 3.3, "kinetic_energy_and_motion": "O 86%; bends GeO₄ groups"}, {"frequency_cm-1": 431, "symmetry": "Au", "allowed_in": "neither Raman nor infrared", "gruneisen_parameter": 0.98, "slope_cm-1_per_GPa": 4.9, "kinetic_energy_and_motion": "O 100%; bends GeO₄ groups"}, {"frequency_cm-1": 434, "symmetry": "B2g", "allowed_in": "Raman", "gruneisen_parameter": 0.57, "slope_cm-1_per_GPa": 2.9, "kinetic_energy_and_motion": "O 77%, Ge 23%; bends GeO₄ groups"}, {"frequency_cm-1": 664, "symmetry": "B1u", "allowed_in": "infrared", "gruneisen_parameter": 0.83, "slope_cm-1_per_GPa": 6.4, "kinetic_energy_and_motion": "O 84%, Ge 16%; stretches Ge–O antisymmetrically"}, {"frequency_cm-1": 685, "symmetry": "B3u", "allowed_in": "infrared", "gruneisen_parameter": 0.72, "slope_cm-1_per_GPa": 5.8, "kinetic_energy_and_motion": "O 79%, Ge 21%; stretches Ge–O antisymmetrically"}, {"frequency_cm-1": 691, "symmetry": "B3g", "allowed_in": "Raman", "gruneisen_parameter": 0.72, "slope_cm-1_per_GPa": 5.8, "kinetic_energy_and_motion": "O 82%, Ge 18%; stretches Ge–O antisymmetrically"}, {"frequency_cm-1": 694, "symmetry": "B1g", "allowed_in": "Raman", "gruneisen_parameter": 0.76, "slope_cm-1_per_GPa": 6.2, "kinetic_energy_and_motion": "O 83%, Ge 17%; stretches Ge–O antisymmetrically"}, {"frequency_cm-1": 710, "symmetry": "B2u", "allowed_in": "infrared", "gruneisen_parameter": 0.78, "slope_cm-1_per_GPa": 6.5, "kinetic_energy_and_motion": "O 80%, Ge 20%; stretches Ge–O antisymmetrically"}, {"frequency_cm-1": 724, "symmetry": "B2g", "allowed_in": "Raman", "gruneisen_parameter": 0.76, "slope_cm-1_per_GPa": 6.5, "kinetic_energy_and_motion": "O 81%, Ge 19%; stretches Ge–O antisymmetrically"}, {"frequency_cm-1": 740, "symmetry": "Au", "allowed_in": "neither Raman nor infrared", "gruneisen_parameter": 0.69, "slope_cm-1_per_GPa": 6.0, "kinetic_energy_and_motion": "O 100%; stretches Ge–O symmetrically"}, {"frequency_cm-1": 746, "symmetry": "Ag", "allowed_in": "Raman", "gruneisen_parameter": 0.69, "slope_cm-1_per_GPa": 6.0, "kinetic_energy_and_motion": "O 100%; stretches Ge–O symmetrically"}], "bulk_modulus_GPa": 85, "percent_change_of_axes_for_1_percent_of_volume": {"a": 0.32, "b": 0.44, "c": 0.23}}, "structure": {"origin_choice": 2, "cell": {"a": 6.574, "b": 10.463, "c": 13.05}, "sites": [["Sr", "16f", 0.125, 0.439, 0.125], ["Ge", "8a", 0.125, 0.125, 0.125], ["O", "32h", 0.0327, 0.2689, 0.4441]], "relaxed_in": "r²SCAN", "starting_structure": "a calculated one from the Alexandria database"}, "ground_state": {"method": "r²SCAN", "program": "dft", "energy_above_hull_meV_per_atom": 22, "magnetic_order": "none"}, "notes_on_the_results": {"notes": ["A separate calculation of its harmonic spectrum, by frozen waves, found no imaginary mode at its own wavevectors.", "The remaining notes are on the crystal's structure and ground state.", "The crystal lies 22 meV per atom above another structure of this formula, one from the Materials Project in space group Pna2_1."]}, "run_times": {"this_property": ["r²SCAN relaxation in a fixed cell, 6 runs (14 atoms, 192 k-points): from 8 s (1 step) to 14 s (4 steps) on 16 vCPUs (AMD EPYC), summing to 67 s.", "r²SCAN DFPT Γ-point phonons with their ground state, 3 runs (14 atoms, 45 k-points): 13 to 26 s each on 16 vCPUs, summing to 60 s.", "Together these used 34 vCPU-minutes."]}}